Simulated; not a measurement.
{"formula": "Cs4V2O7", "space_group": "C2/m", "property": "orbital make-up of the electronic states", "method": {"name": "r²SCAN, with Löwdin's projections of the states", "program": "our DFT code", "known_error": "In our tests on 61 crystals, our DFT code and VASP agreed within 0.05 eV on a centre and 1 point on a share nine times in ten, but another choice of orbitals often changes a share by 10 to 60% of itself, and typically moves a centre by 0.1 eV, or by 0.3 for an early metal's d and 0.7 for a metal's p."}, "notes": ["Our DFT code projects the states on free atoms' orbitals, made orthogonal by Löwdin's method, and our own script averages over energy, so counts and shares are approximate.", "A shell's centre is the mean energy of the middle 80% of its filled states, over all its element's atoms, and its marks are the means around their 10% and 90% points. Its count includes its share of the bonds, so a formally empty shell has one too.", "What a shell has below the lowest energy that is counted, as in the 2s bands of N, O and F, is left out, so its count can be short.", "Energies are from the valence-band top, and states are counted down to −12 eV, or −17 for Cs 5p. A shell may have gaps between its marks, so its centre is a mean and needn't be a level. Weight in a distant band can pull a mark far out, and the centre too.", "The shares of the highest filled and the lowest empty state are means over any states that are degenerate with them. Those within 0.3 eV can differ, since a flatter band nearby can outweigh that state.", "The rest of the states lies in shells that aren't named, such as most elements' outer s, or in no orbital, as between the atoms. Most metals' empty p shells aren't projected on, so their neighbours' counts and shares take in part of that weight.", "The empty d shell of Cs isn't projected on, so the other atoms' shares take in part of that weight.", "These states are calculated without spin–orbit coupling, which would split Cs 5p.", "The remaining notes are on the crystal's structure and ground state.", "In a chromate or an alkali metal's vanadate, the gap in r²SCAN can be too wide, as four were by 15 to 23% in our tests."], "values": {"filled_shells": {"Cs 5p": {"electrons_per_atom": 5.9, "centre_eV": -6.54, "lower_mark_eV": -7.1, "upper_mark_eV": -5.8}, "V 3d": {"electrons_per_atom": 3.0, "centre_eV": -2.48, "lower_mark_eV": -3.5, "upper_mark_eV": -1.9}, "O 2p": {"electrons_per_atom": 4.9, "centre_eV": -1.48, "lower_mark_eV": -3.0, "upper_mark_eV": -0.2}}, "shares_within_0.3_eV_of_the_valence_band_top_percent": {"O 2p": 97, "the rest": 2}, "shares_within_0.3_eV_of_the_conduction_band_bottom_percent": {"V 3d": 67, "O 2p": 26, "the rest": 7}, "shares_of_the_highest_filled_state_percent": {"O 2p": 98, "the rest": 2}, "shares_of_the_lowest_empty_state_percent": {"V 3d": 67, "O 2p": 25, "the rest": 9}}, "structure": {"cell": {"a": 11.072, "b": 6.737, "c": 7.838, "beta": 103.97}, "sites": [["Cs", "2a", 0, 0, 0], ["Cs", "2c", 0, 0, 0.5], ["Cs", "4i", 0.3266, 0, 0.2986], ["V", "4i", 0.3702, 0, 0.8056], ["O", "2b", 0, 0.5, 0], ["O", "4i", 0.232, 0, 0.8589], ["O", "8j", 0.1158, 0.2958, 0.3127]], "relaxed_in": "r²SCAN", "starting_structure": "a calculated one, made by putting other elements into a structure from the Materials Project or the Crystallography Open Database and relaxing it with the learned potential PET-OMat"}, "ground_state": {"method": "r²SCAN", "program": "our DFT code", "energy_above_hull_meV_per_atom": 0, "magnetic_order": "none"}, "notes_on_the_results": {"notes": ["The highest energy at which Cs 5p holds most of the states is −5.90 eV, and the next band begins 1.95 eV above that."]}, "run_times": {"this_property": ["Our DFT code, r²SCAN single point with density of states (13 atoms, 100 k-points, 800-point k-mesh for the density of states): 47 s on 16 vCPUs (Intel Xeon)."]}}